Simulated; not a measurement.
{"series": "H at one Zn vacancy (at Zn45, a vacancy of Zn) in a stack of amorphous Al₂O₃ on amorphous InGaZn₄O₇, by the number of passivating atoms", "what_changes": "the number of passivating atoms", "about": "These values are gathered from the members' own records, and the series may have further members that aren't given here. A pair of members is compared in the methods that have both. The methods disagree on it if two put it in opposite orders, each by more than any stated margin, and it's otherwise too close to tell if one is within that margin. Signs are counted likewise. A percentage is null where the mean size is within the margin. Agreement between methods doesn't show that they're right.", "quantities": [{"quantity": "the binding energy against the free atoms or radicals, in eV, with the Fermi level at mid-gap in amorphous InGaZn₄O₇", "methods_and_checks": ["Plane-wave PAW DFT, with waves that fade out about a cutoff of 510 eV and end at 561, the one k-point (¼, ¼, ¼) and 0.01 eV of Gaussian smearing. The meta-GGA r²SCAN and the screened hybrid HSE06 each relaxed all the atoms, at a fixed lattice. The learned potential PET-MAD proposed the forms. Each defect is in its lowest held charge, and a group such as OH is whole unless a note says otherwise. A layer's band edges are calculated apart, in the same functional on a k-mesh, and lined up by the potential at its inner atoms. They are the bulk material's, and lack a thin layer's confinement, though a monolayer's are those of the lone sheet. A crystal's have r²SCAN's shift from spin–orbit coupling, which nothing else has, and a glass's lie in the tails of its bands. Against 10 measured activation energies of H₂'s reaction with dangling bonds and of the H's loss, with zero-point terms, HSE06 was 0.35 eV off on average (16% of their size). That missed our marks, but beat predicting no change between like cases. The others' mean misses were: HISS 0.36 eV (17%), r²SCAN 0.39 eV (18%). At the Si and Ge of a channel, its barriers counted from H₂ in the gas were on average 0.33 eV too low (21%), and its energies to free an H atom 0.48 eV too high (18%). Some of the measured barriers count from H₂ dissolved in the oxide, which could move that first error by 0.1 eV (6%) either way. Those are all in Si, SiGe, SiC or SiO₂, and no other material's, passivant's or step's energy was checked. r²SCAN's anharmonic X–H stretches were on average 2.6% from 12 measured ones, some of them on free surfaces. That failed our check, as it did no better between like cases than predicting no change. Against 10 measured levels of dangling bonds at Si and SiC under SiO₂, HSE06 was 0.58 eV off on average (28% of the gap). That failed our check, as it did no better between like cases than predicting no change. On Si its +1/0 levels were on average 0.31 eV too low (28%), and its 0/−1 levels 0.13 eV too high (12%). On SiC those of a C adatom over a second-layer C, which may not be the measured centre, were 2.01 eV too high (62%). Against 46 measured levels of main-group defects in bulk crystals, placed in the middle of such stacks' channels, HSE06 gave a value for 43, and was 0.13 eV off on average (7% of the gap). That missed our marks, but beat predicting no change between like cases. Against 24 measured levels of transition metals placed likewise, HSE06 was 0.18 eV off on average (13% of the gap). That passed our check. Against 9 measured levels in insulators, which are less surely assigned, HSE06 gave a value for 7, and was 0.54 eV off on average (8% of the insulator's calculated gap), mostly too low. That missed our marks, but beat predicting no change between like cases. Against 36 measured valence offsets at insulators, HSE06 was 0.73 eV off on average (36% of their size), mostly too low. That missed our marks, but beat predicting no change between like cases. HSE06's isotropic hyperfine couplings were a median of 22% from 9 measured ones. That missed our marks, but beat predicting no change between like cases."], "members": [{"member": "H", "note": "At mid-gap HSE06 has the charge −2 when bare, and −1 with the passivant. Bare: In HSE06 these atoms have left their sites in the clean stack, by up to 1.7 Å: in charge 0 and −2, In14. The energies and levels of such a charge include that rearrangement.", "HSE06": 4.53, "HISS": 4.62, "r²SCAN": 4.31}, {"member": "2 H", "note": "At mid-gap HSE06 has the charge −2 when bare, and 0 with the passivant. Bare: In HSE06 these atoms have left their sites in the clean stack, by up to 1.7 Å: in charge 0 and −2, In14. The energies and levels of such a charge include that rearrangement.", "HSE06": 9.21, "HISS": 9.43, "r²SCAN": 8.68}], "agreement": {"margin": 0.05, "all methods": {"on_each_member's_sign": {"agree": 2, "disagree": 0}, "on_each_pair's_order": {"agree": 1, "disagree": 0}}, "HISS against HSE06": {"on_each_member's_sign": {"agree": 2, "disagree": 0}, "on_each_pair's_order": {"agree": 1, "disagree": 0}, "mean_difference": 0.155, "mean_absolute_difference_as_percent_of_the_mean_size": 2.3, "mean_absolute_difference_in_changes_between_members_as_percent_of_their_mean_size": 2.8}, "r²SCAN against HSE06": {"on_each_member's_sign": {"agree": 2, "disagree": 0}, "on_each_pair's_order": {"agree": 1, "disagree": 0}, "mean_difference": -0.375, "mean_absolute_difference_as_percent_of_the_mean_size": 5.5, "mean_absolute_difference_in_changes_between_members_as_percent_of_their_mean_size": 6.6}}}, {"quantity": "the energy that passivation takes up, in eV, with atoms exchanged with their elements and the Fermi level at mid-gap in amorphous InGaZn₄O₇", "methods_and_checks": ["Plane-wave PAW DFT, with waves that fade out about a cutoff of 510 eV and end at 561, the one k-point (¼, ¼, ¼) and 0.01 eV of Gaussian smearing. The meta-GGA r²SCAN and the screened hybrid HSE06 each relaxed all the atoms, at a fixed lattice. The learned potential PET-MAD proposed the forms. Each defect is in its lowest held charge, and a group such as OH is whole unless a note says otherwise. A layer's band edges are calculated apart, in the same functional on a k-mesh, and lined up by the potential at its inner atoms. They are the bulk material's, and lack a thin layer's confinement, though a monolayer's are those of the lone sheet. A crystal's have r²SCAN's shift from spin–orbit coupling, which nothing else has, and a glass's lie in the tails of its bands. Against 10 measured activation energies of H₂'s reaction with dangling bonds and of the H's loss, with zero-point terms, HSE06 was 0.35 eV off on average (16% of their size). That missed our marks, but beat predicting no change between like cases. The others' mean misses were: HISS 0.36 eV (17%), r²SCAN 0.39 eV (18%). At the Si and Ge of a channel, its barriers counted from H₂ in the gas were on average 0.33 eV too low (21%), and its energies to free an H atom 0.48 eV too high (18%). Some of the measured barriers count from H₂ dissolved in the oxide, which could move that first error by 0.1 eV (6%) either way. Those are all in Si, SiGe, SiC or SiO₂, and no other material's, passivant's or step's energy was checked. r²SCAN's anharmonic X–H stretches were on average 2.6% from 12 measured ones, some of them on free surfaces. That failed our check, as it did no better between like cases than predicting no change. Against 10 measured levels of dangling bonds at Si and SiC under SiO₂, HSE06 was 0.58 eV off on average (28% of the gap). That failed our check, as it did no better between like cases than predicting no change. On Si its +1/0 levels were on average 0.31 eV too low (28%), and its 0/−1 levels 0.13 eV too high (12%). On SiC those of a C adatom over a second-layer C, which may not be the measured centre, were 2.01 eV too high (62%). Against 46 measured levels of main-group defects in bulk crystals, placed in the middle of such stacks' channels, HSE06 gave a value for 43, and was 0.13 eV off on average (7% of the gap). That missed our marks, but beat predicting no change between like cases. Against 24 measured levels of transition metals placed likewise, HSE06 was 0.18 eV off on average (13% of the gap). That passed our check. Against 9 measured levels in insulators, which are less surely assigned, HSE06 gave a value for 7, and was 0.54 eV off on average (8% of the insulator's calculated gap), mostly too low. That missed our marks, but beat predicting no change between like cases. Against 36 measured valence offsets at insulators, HSE06 was 0.73 eV off on average (36% of their size), mostly too low. That missed our marks, but beat predicting no change between like cases. HSE06's isotropic hyperfine couplings were a median of 22% from 9 measured ones. That missed our marks, but beat predicting no change between like cases."], "members": [{"member": "H", "note": "At mid-gap HSE06 has the charge −2 when bare, and −1 with the passivant. Bare: In HSE06 these atoms have left their sites in the clean stack, by up to 1.7 Å: in charge 0 and −2, In14. The energies and levels of such a charge include that rearrangement."}, {"member": "2 H", "note": "At mid-gap HSE06 has the charge −2 when bare, and 0 with the passivant. Bare: In HSE06 these atoms have left their sites in the clean stack, by up to 1.7 Å: in charge 0 and −2, In14. The energies and levels of such a charge include that rearrangement.", "HSE06": -4.68, "HISS": -4.9, "r²SCAN": -4.01}]}, {"quantity": "the level +1/0 with the passivant, in eV over the valence edge of amorphous InGaZn₄O₇", "methods_and_checks": ["Plane-wave PAW DFT, with waves that fade out about a cutoff of 510 eV and end at 561, the one k-point (¼, ¼, ¼) and 0.01 eV of Gaussian smearing. The meta-GGA r²SCAN and the screened hybrid HSE06 each relaxed all the atoms, at a fixed lattice. The learned potential PET-MAD proposed the forms. Each defect is in its lowest held charge, and a group such as OH is whole unless a note says otherwise. A layer's band edges are calculated apart, in the same functional on a k-mesh, and lined up by the potential at its inner atoms. They are the bulk material's, and lack a thin layer's confinement, though a monolayer's are those of the lone sheet. A crystal's have r²SCAN's shift from spin–orbit coupling, which nothing else has, and a glass's lie in the tails of its bands. Against 10 measured activation energies of H₂'s reaction with dangling bonds and of the H's loss, with zero-point terms, HSE06 was 0.35 eV off on average (16% of their size). That missed our marks, but beat predicting no change between like cases. The others' mean misses were: HISS 0.36 eV (17%), r²SCAN 0.39 eV (18%). At the Si and Ge of a channel, its barriers counted from H₂ in the gas were on average 0.33 eV too low (21%), and its energies to free an H atom 0.48 eV too high (18%). Some of the measured barriers count from H₂ dissolved in the oxide, which could move that first error by 0.1 eV (6%) either way. Those are all in Si, SiGe, SiC or SiO₂, and no other material's, passivant's or step's energy was checked. r²SCAN's anharmonic X–H stretches were on average 2.6% from 12 measured ones, some of them on free surfaces. That failed our check, as it did no better between like cases than predicting no change. Against 10 measured levels of dangling bonds at Si and SiC under SiO₂, HSE06 was 0.58 eV off on average (28% of the gap). That failed our check, as it did no better between like cases than predicting no change. On Si its +1/0 levels were on average 0.31 eV too low (28%), and its 0/−1 levels 0.13 eV too high (12%). On SiC those of a C adatom over a second-layer C, which may not be the measured centre, were 2.01 eV too high (62%). Against 46 measured levels of main-group defects in bulk crystals, placed in the middle of such stacks' channels, HSE06 gave a value for 43, and was 0.13 eV off on average (7% of the gap). That missed our marks, but beat predicting no change between like cases. Against 24 measured levels of transition metals placed likewise, HSE06 was 0.18 eV off on average (13% of the gap). That passed our check. Against 9 measured levels in insulators, which are less surely assigned, HSE06 gave a value for 7, and was 0.54 eV off on average (8% of the insulator's calculated gap), mostly too low. That missed our marks, but beat predicting no change between like cases. Against 36 measured valence offsets at insulators, HSE06 was 0.73 eV off on average (36% of their size), mostly too low. That missed our marks, but beat predicting no change between like cases. HSE06's isotropic hyperfine couplings were a median of 22% from 9 measured ones. That missed our marks, but beat predicting no change between like cases."], "members": [{"member": "H", "note": "In HSE06 these two charges are never the lowest together. Bare: In HSE06 these atoms have left their sites in the clean stack, by up to 1.7 Å: in charge 0 and −2, In14. The energies and levels of such a charge include that rearrangement.", "HSE06": 1.21, "HISS": 1.56, "TASK": -0.08}, {"member": "2 H", "note": "Bare: In HSE06 these atoms have left their sites in the clean stack, by up to 1.7 Å: in charge 0 and −2, In14. The energies and levels of such a charge include that rearrangement.", "HSE06": 0.29, "HISS": 0.79, "TASK": -0.82, "r²SCAN": -0.54}], "agreement": {"margin": 0.05, "HISS against HSE06": {"on_each_member's_sign": {"agree": 2, "disagree": 0}, "on_each_pair's_order": {"agree": 1, "disagree": 0}, "mean_difference": 0.425, "mean_absolute_difference_as_percent_of_the_mean_size": 56.7, "mean_absolute_difference_in_changes_between_members_as_percent_of_their_mean_size": 16.3}, "TASK against HSE06": {"on_each_member's_sign": {"agree": 0, "disagree": 2}, "on_each_pair's_order": {"agree": 1, "disagree": 0}, "mean_difference": -1.2, "mean_absolute_difference_as_percent_of_the_mean_size": 160.0, "mean_absolute_difference_in_changes_between_members_as_percent_of_their_mean_size": 19.6}}}]}